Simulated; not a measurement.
{"formula": "NbCoB2", "space_group": "Pnma", "property": "magnetic moments under pressure", "method": {"name": "r²SCAN, from cells of slightly less and more volume with the shape and atoms relaxed, at 0 K", "program": "dft", "known_error": "In our tests of r²SCAN on three strongly magnetic metals, the net moment's fall with pressure was within 12% of the measured one in two of them, but three times too small in YFe₂, and in 29 crystals whose d ln m/d ln V was 1 or more, another meta-GGA found no magnetic order in half, and typically differed by a factor of two in the rest."}, "notes": ["The remaining notes are on the crystal's structure and ground state.", "A real form can lie above another if it is made at high pressure or temperature. DFT can also misrank two forms, as r²SCAN puts rutile above anatase, and hcp Co above bcc.", "r²SCAN puts the magnetic metals Cr, Fe and Co too low in energy beside many of their compounds, so one that has been made can seem unstable, most of all where that element is among its competing phases.", "r²SCAN can give a metal moments that are too large, or that the real one lacks, and can choose the wrong order."], "structure": {"cell": {"a": 6.061, "b": 3.082, "c": 8.213}, "sites": [["Nb", "4c", 0.1328, 0.25, 0.1323], ["Co", "4c", 0.4956, 0.25, 0.8871], ["B", "4c", 0.168, 0.25, 0.8302], ["B", "4c", 0.2425, 0.25, 0.4226]], "relaxed_in": "r²SCAN", "starting_structure": "a measured one from the Crystallography Open Database"}, "values": {"log_moment_slope_with_log_volume": 2.06, "hydrostatic_bulk_modulus_GPa": 275}, "ground_state": {"method": "r²SCAN", "program": "dft", "energy_above_hull_meV_per_atom": 18, "magnetic_order": "antiferromagnetic"}, "notes_on_the_results": {"notes": ["With 2% less and more volume (steps of 0.02 in ln V), and the shape and atoms relaxed, in the same magnetic order, the pressure changes by +5.74 and −5.28 GPa, which is a bulk modulus of 275 GPa. Each 1% of volume changes a by 0.36%, b by 0.31% and c by 0.33%.", "The integral of the spin density's size, which is 0.34 μB per atom, changes by −4.15% when squeezed and by +4.09% when stretched, so d ln m/d ln V is 2.06.", "The remaining notes are on the crystal's structure and ground state.", "The crystal lies 18 meV per atom above another structure of this formula, one from our own calculations in space group Pnma too but with its atoms arranged differently."]}, "run_times": {"this_property": ["r²SCAN relaxation in a fixed cell, 6 runs (16 atoms, 528 k-points, spin-polarised): from 42 s (3 steps) to 56 s (4 steps) on 16 vCPUs (AMD EPYC), summing to 4.8 min."]}}